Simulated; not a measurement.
{"formula": "Sc2GaAl3", "space_group": "Pmm2", "property": "orbital make-up of the electronic states", "method": {"name": "r²SCAN, with Löwdin's projections of the states", "program": "our DFT code", "known_error": "In our tests on 61 crystals, our DFT code and VASP agreed within 0.05 eV on a centre and 1 point on a share nine times in ten, but another choice of orbitals often changes a share by 10 to 60% of itself, and typically moves a centre by 0.1 eV, or by 0.3 for an early metal's d and 0.7 for a metal's p."}, "notes": ["Our DFT code projects the states on free atoms' orbitals, made orthogonal by Löwdin's method, and our own script averages over energy, so counts and shares are approximate.", "A shell's centre is the mean energy of the middle 80% of its filled states, over all its element's atoms, and its marks are the means around their 10% and 90% points. Its count includes its share of the bonds, so a formally empty shell has one too.", "Energies are from the Fermi level, and states are counted down to −17 eV. A shell may have gaps between its marks, so its centre is a mean and needn't be a level. Weight in a distant band can pull a mark far out, and the centre too.", "Densities of states are of both spins, and are converged to about 5%, except beside narrow peaks and in dips. Those at the Fermi level are averaged over about 0.1 eV, so beside a steep edge they take in its tail.", "The rest of the states lies in shells that aren't named, such as most elements' outer s, or in no orbital, as between the atoms. Most metals' empty p shells aren't projected on, so their neighbours' counts and shares take in part of that weight.", "The d shell of Sc is wide enough to take in part of the neighbours' states, so its weight in the filled states and at the Fermi level can be too high."], "structure": {"cell": {"a": 3.195, "b": 4.406, "c": 7.653}, "sites": [["Sc", "1a", 0, 0, 0], ["Sc", "1b", 0, 0.5, 0.4982], ["Ga", "1c", 0.5, 0, 0.3329], ["Al", "1c", 0.5, 0, 0.6636], ["Al", "1d", 0.5, 0.5, 0.1676], ["Al", "1d", 0.5, 0.5, 0.8321]], "relaxed_in": "r²SCAN", "starting_structure": "a calculated one from the Alexandria database"}, "values": {"filled_shells": {"Sc 3d": {"electrons_per_atom": 2.0, "centre_eV": -1.79, "lower_mark_eV": -5.5, "upper_mark_eV": -0.3}, "Ga 4s": {"electrons_per_atom": 1.0, "centre_eV": -7.29, "lower_mark_eV": -9.5, "upper_mark_eV": -3.2}, "Ga 4p": {"electrons_per_atom": 2.4, "centre_eV": -3.34, "lower_mark_eV": -7.1, "upper_mark_eV": -1.0}, "Al 3p": {"electrons_per_atom": 2.3, "centre_eV": -3.31, "lower_mark_eV": -7.3, "upper_mark_eV": -0.9}}, "states_at_the_fermi_level_per_eV_per_atom": 0.36, "mean_states_per_eV_per_atom_in_ranges_from_the_fermi_level": {"−1.5 to 0 eV": 0.46, "−0.3 to 0 eV": 0.4, "0 to 0.3 eV": 0.3, "0 to 1.5 eV": 0.48}, "shares_at_the_fermi_level_percent": {"Sc 3d": 59, "Al 3p": 24, "Ga 4p": 8, "Ga 4s": 1, "the rest": 8}, "states_at_the_fermi_level_per_eV_per_atom_of_its_element": {"Sc 3d": 0.63, "Ga 4s": 0.024, "Ga 4p": 0.17, "Al 3p": 0.17}}, "ground_state": {"method": "r²SCAN", "program": "our DFT code", "energy_above_hull_meV_per_atom": 34, "magnetic_order": "none"}, "notes_on_the_results": {"notes": ["Within 1.5 eV of the Fermi level the density of states, per eV and atom and averaged over about 0.1 eV, is highest (1.14) at the upper end of that range. Within 1.5 eV of the Fermi level it is lowest (0.29) at +0.30 eV."]}, "run_times": {"this_property": ["Our DFT code, r²SCAN single point with density of states (6 atoms, 440 k-points, 2,835-point k-mesh for the density of states): 15 s on 16 vCPUs (AMD EPYC)."]}}